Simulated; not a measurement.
{"formula": "Y3Rh2Ga", "space_group": "P4/mmm", "property": "optical response and colour of a metal", "method": {"name": "r²SCAN", "program": "dft", "known_error": "In our tests on 21 metals, its reflectance near 633 nm missed the measured one by 4 percentage points in the median, but by 19 to 28 in copper, TiN and AuAl₂, and in an earlier test by 38 in VN."}, "notes": ["The spectrum is that of independent particles, without local fields or spin–orbit coupling. The free electrons' damping isn't calculated, but taken as 0.1 eV. The transitions between bands are smeared by 0.1 eV, and their lifetimes, which would smooth peaks and dips, are left out.", "A reflectance is a flat surface's at normal incidence, and the colour is that of its mirror reflection in daylight. They and ε are means over polarisations. The film is free-standing and has that mean ε, and the sunlight is AM1.5G. The sphere is far smaller than the wavelength, and a value for a range is a mean over photon energy.", "The lowest plasmon is taken as the first energy at which ε₁ rises through zero with an ε₂ under 2, or under 5 if that zero is sharp. The strongest peak of energy loss can lie far higher. Over 8 eV ε₁ often grazes zero, so the plasmon can be many eV wide, and another zero could have counted. Its energy hasn't been tested against measurement."], "caution": "The crystal's structure or ground state is in some doubt; see the notes after the results.", "values": {"unscreened_plasma_energy_of_free_electrons_eV": 4.33, "least_unscreened_plasma_energy_over_polarisations_eV": 4.08, "polarisation_of_plasmon_and_onset": "none, as they are those of the mean ε", "lowest_plasmon_eV": 12.51, "interband_onset_eV": null, "reflectance_percent": {"450 nm": 45, "550 nm": 45, "633 nm": 52, "650 nm": 54}, "permittivity_at_633_nm": {"ε1": -3.6, "ε2": 12}, "interband_ε2": {"0.5 eV": 55, "0.75 eV": 48, "1 eV": 42, "1.25 eV": 27, "1.5 eV": 19, "2 eV": 12, "3 eV": 10, "5 eV": 10}, "plasmonic_quality_−ε1/ε2_at_633_nm": 0.29, "colour_CIELAB": {"L*": 74, "a*": 3, "b*": 2, "C*": 4}, "sunlight_absorbed_by_an_opaque_piece_percent": 42, "daylight_through_a_10_nm_film_percent": 35, "width_of_hyperbolic_range_eV": 0.0, "absorption_of_a_small_sphere_in_water_um2_per_um3": {"400 to 700 nm": 20, "700 to 1350 nm": 5.8}, "mean_interband_ε2_from_800_to_2500_nm": 38}, "structure": {"cell": {"a": 3.48, "c": 10.36}, "sites": [["Y", "1a", 0, 0, 0], ["Y", "2g", 0, 0, 0.3219], ["Rh", "2h", 0.5, 0.5, 0.1639], ["Ga", "1d", 0.5, 0.5, 0.5]], "relaxed_in": "r²SCAN", "starting_structure": "a guess, made by putting other elements into a known structure and scaling its cell"}, "ground_state": {"method": "r²SCAN", "program": "dft", "energy_above_hull_meV_per_atom": 40, "magnetic_order": "none"}, "notes_on_the_results": {"notes": ["The free electrons' plasma energy is 4.33 eV (4.4 across c and 4.1 along c). The mean ε₁ first rises through zero at 2.22 eV, but with an ε₂ of 12 that is too damped to count as a plasmon. The lowest zero that is sharp, or has little loss, is the plasmon at 12.51 eV.", "Up to 8 eV, the mean ε₂ of the transitions between bands has a local peak of 13 at 3.9 eV. It is already over 1 at 0.3 eV, the lowest energy that is looked at, so no onset is given. A clear window, in which it stays under 1 just above the plasmon, is looked for only where the plasmon lies under 5 eV.", "At 633 nm, depending on the polarisation, it reflects 52% across c and 54% along c, a contrast of 2 points.", "The absorption of a small sphere of it in water has no strong, clear peak between 0.5 and 5 eV, but rises to 52 μm² per μm³ by 5 eV. The sphere's plasmon needs ε₁ near −3.5 and a small ε₂.", "From 0.57 eV to 0.89 eV, ε₁ is negative for one polarisation and positive for another, and that is the widest of several such stretches. But to count as hyperbolic it has to be larger in size than ε₂ in both, and no such range is 0.05 eV wide. Within that stretch it comes nearest at 0.72 eV, where ε is −28 + 51i across c and 25 + 52i along c.", "The remaining notes are on the crystal's structure and ground state.", "The crystal's relaxation moved far from the starting structure."]}, "run_times": {"this_property": ["r²SCAN single point with independent-particle optics (6 atoms, 486 k-points, 104 bands, k·p interpolation between the k-points): 45 s on 4 vCPUs (AMD EPYC)."]}}